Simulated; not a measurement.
{"formula": "CsPtOsO6", "space_group": "Imma", "property": "band gap", "method": {"name": "HSE06, without phonons or spin–orbit coupling", "program": "dft", "known_error": "In our tests HSE06 left no gap in two magnets that are measured to have one of about 1 eV or more."}, "notes": ["The calculation keeps the crystal's symmetry, so it could miss a gap that needs orbitals or charges to order, or atoms to pair.", "Spin–orbit coupling, which is left out, can open a gap in a partly filled 4d or 5d shell.", "An atomic sphere holds only a third to three quarters of a 4d or 5d ion's spin.", "The remaining notes are on the crystal's structure and ground state.", "Without a U, r²SCAN can turn an insulating oxide or halide with moments into a metal.", "r²SCAN can give a metal moments that are too large, or that the real one lacks, and can choose the wrong order."], "caution": "Some of these results are doubtful; see the notes after them.", "structure": {"cell": {"a": 7.111, "b": 7.249, "c": 10.104}, "sites": [["Cs", "4e", 0, 0.25, 0.6325], ["Pt", "4c", 0.25, 0.25, 0.25], ["Os", "4a", 0, 0, 0], ["O", "4e", 0, 0.25, 0.3323], ["O", "4e", 0, 0.25, 0.9518], ["O", "16j", 0.1864, 0.0445, 0.1264]], "relaxed_in": "r²SCAN", "starting_structure": "a calculated one from the Alexandria database"}, "values": {"band_gap_eV": 0.0}, "ground_state": {"method": "r²SCAN", "program": "dft", "energy_above_hull_meV_per_atom": 29, "band_gap_eV": 0.0, "band_gap_with_spin_orbit_eV": 0.0, "magnetic_order": "ferromagnetic", "kind_of_order_is_decided_in_this_method": false}, "notes_on_the_results": {"notes": ["It isn't counted as a half-metal in HSE06: the majority spin has a gap of 0.16 eV, but the Fermi level lies at or beyond its lower edge.", "HSE06's run for the gap ends with other moments than the ground state's: the net moment per formula unit goes from 0.52 to 1.00 μB.", "The remaining notes are on the crystal's structure and ground state.", "The magnetic order is undecided, since the lowest states are too close to rank with confidence."]}, "run_times": {"this_property": ["HSE06 single point with band energies, 2 runs (18 atoms, 4×4×4 k-mesh, bands at 8 k-points, spin-polarised): 2.4 to 2.7 min each on 16 vCPUs (Intel Xeon).", "PBEsol+U single point (18 atoms, 2×2×2 k-mesh, spin-polarised): 19 s on 4 vCPUs (Intel Xeon).", "PBEsol+U search for the lowest filling of the orbitals (18 atoms, 2×2×2 k-mesh, spin-polarised, light settings): 6.4 min on 4 vCPUs (Intel Xeon).", "PBEsol+U single point, 3 runs (18 atoms, 2×2×2 k-mesh, spin-polarised): 15 to 17 s each on 4 vCPUs (Intel Xeon), summing to 48 s.", "Together these used 1.9 vCPU-hours."]}}